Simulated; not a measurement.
{"formula": "La5Co", "space_group": "C2/m", "property": "orbital make-up of the electronic states", "method": {"name": "r²SCAN, with Löwdin's projections of the states", "program": "our DFT code", "known_error": "In our tests on 61 crystals, our DFT code and VASP agreed within 0.05 eV on a centre and 1 point on a share nine times in ten, but another choice of orbitals often changes a share by 10 to 60% of itself, and typically moves a centre by 0.1 eV, or by 0.3 for an early metal's d and 0.7 for a metal's p."}, "notes": ["Our DFT code projects the states on free atoms' orbitals, made orthogonal by Löwdin's method, and our own script averages over energy, so counts and shares are approximate.", "A shell's centre is the mean energy of the middle 80% of its filled states, over all its element's atoms, and its marks are the means around their 10% and 90% points. Its count includes its share of the bonds, so a formally empty shell has one too.", "Energies are from the Fermi level, and states are counted down to −12 eV, or −17 for La 5d. A shell may have gaps between its marks, so its centre is a mean and needn't be a level. Weight in a distant band can pull a mark far out, and the centre too.", "Densities of states are of both spins, and are converged to about 5%, except beside narrow peaks and in dips. Those at the Fermi level are averaged over about 0.1 eV, so beside a steep edge they take in its tail.", "The rest of the states lies in shells that aren't named, such as most elements' outer s, or in no orbital, as between the atoms. Most metals' empty p shells aren't projected on, so their neighbours' counts and shares take in part of that weight.", "The d shell of La is wide enough to take in part of the neighbours' states, so its weight in the filled states and at the Fermi level can be too high.", "The f shell of La is empty in the free atom, so its count is mixed in from other states, and its weight in the filled states and at the Fermi level depends much on the projection.", "The remaining notes are on the crystal's structure and ground state.", "r²SCAN puts the magnetic metals Cr, Fe and Co too low in energy beside many of their compounds, so one that has been made can seem unstable, most of all where that element is among its competing phases."], "caution": "The crystal's structure or ground state is in some doubt; see the notes after the results.", "structure": {"cell": {"a": 12.493, "b": 3.799, "c": 8.7, "beta": 108.18}, "sites": [["La", "2a", 0, 0, 0], ["La", "4i", 0.321, 0, 0.1863], ["La", "4i", 0.387, 0, 0.6056], ["Co", "2c", 0, 0, 0.5]], "relaxed_in": "r²SCAN", "starting_structure": "a calculated one from the Alexandria database"}, "values": {"filled_shells": {"La 5d": {"electrons_per_atom": 2.3, "centre_eV": -1.24, "lower_mark_eV": -2.3, "upper_mark_eV": -0.3}, "La 4f": {"electrons_per_atom": 0.1, "centre_eV": -1.0, "lower_mark_eV": -2.0, "upper_mark_eV": -0.2}, "Co 3d": {"electrons_per_atom": 7.9, "centre_eV": -1.58, "lower_mark_eV": -2.2, "upper_mark_eV": -0.9}}, "states_at_the_fermi_level_per_eV_per_atom": 1.01, "mean_states_per_eV_per_atom_in_ranges_from_the_fermi_level": {"−1.5 to 0 eV": 1.41, "−0.3 to 0 eV": 0.84, "0 to 0.3 eV": 1.12, "0 to 1.5 eV": 1.6}, "shares_at_the_fermi_level_percent": {"La 5d": 69, "Co 3d": 10, "La 4f": 8, "the rest": 13}, "states_at_the_fermi_level_per_eV_per_atom_of_its_element": {"La 5d": 0.84, "La 4f": 0.094, "Co 3d": 0.6}}, "ground_state": {"method": "r²SCAN", "program": "our DFT code", "energy_above_hull_meV_per_atom": 92, "magnetic_order": "antiferromagnetic"}, "notes_on_the_results": {"notes": ["Within 1.5 eV of the Fermi level the density of states, per eV and atom and averaged over about 0.1 eV, is highest (2.48) at the lower end of that range. Within 1.5 eV of the Fermi level it is lowest (0.79) at −0.20 eV.", "The remaining notes are on the crystal's structure and ground state.", "Only some starts reach its moments, and DFT often gives such a metal moments that the real one lacks, so this one's may not be real."]}, "run_times": {"this_property": ["Our DFT code, r²SCAN single point with density of states, 2 runs (12 atoms, 10×10×10 k-mesh, 18×18×18 k-mesh for the density of states, spin-polarised): 15 to 16 min each on 16 vCPUs (AMD EPYC)."]}}